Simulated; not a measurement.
{"series": "Capture at the levels of Hf_Al–O_i in α-Al₂O₃", "what_changes": "the charge", "about": "These values are gathered from the members' own records, and the series may have further members that aren't given here. A pair of members is compared in the methods that have both. The methods disagree on it if two put it in opposite orders, each by more than any stated margin, and it's otherwise too close to tell if one is within that margin. Signs are counted likewise. A percentage is null where the mean size is within the margin. Agreement between methods doesn't show that they're right.", "quantities": [{"quantity": "the level above the valence band, in eV", "methods_and_checks": ["DFT, in supercells of 120 to 224 sites, with the screened hybrid HSE06, r²SCAN with 1/ε∞ of exact exchange (DD-r²SCAN), the middle-range hybrid HISS and plain r²SCAN. Each has its own band edges and its own curves, along the line between the two charges' minima. A small v is a vacancy. HSE06's levels passed their lab check, missing 55 measured ones, mostly in Si, Ge and GaN, by 0.13 eV on average (10% of the gap), while HISS's and r²SCAN's failed it. HSE06's differences within a host missed by 0.14 eV, nearly their own mean size, its only three in oxides were about 0.4 eV too shallow, and no gate oxide or silicon nitride was checked."], "members": [{"member": "(0/-1)", "note": "0 is never the stable charge. Its own record has further notes.", "HSE06": 3.21, "DD-r²SCAN": 4.25, "HISS": 3.71, "r²SCAN": 2.51}, {"member": "(-1/-2)", "note": "Its own record has further notes.", "HSE06": 7.72, "DD-r²SCAN": 8.74, "HISS": 8.36, "r²SCAN": 6.96}], "agreement": {"margin": 0.03, "all methods": {"on_each_member's_sign": {"disagree": 0}, "on_each_pair's_order": {"disagree": 0}}, "DD-r²SCAN against HSE06": {"on_each_member's_sign": {"disagree": 0}, "on_each_pair's_order": {"disagree": 0}, "mean_difference": 1.03, "mean_absolute_difference_as_percent_of_the_mean_size": 18.8, "mean_absolute_difference_in_changes_between_members_as_percent_of_their_mean_size": 0.4}, "HISS against HSE06": {"on_each_member's_sign": {"disagree": 0}, "on_each_pair's_order": {"disagree": 0}, "mean_difference": 0.57, "mean_absolute_difference_as_percent_of_the_mean_size": 10.4, "mean_absolute_difference_in_changes_between_members_as_percent_of_their_mean_size": 3.1}, "r²SCAN against HSE06": {"on_each_member's_sign": {"disagree": 0}, "on_each_pair's_order": {"disagree": 0}, "mean_difference": -0.73, "mean_absolute_difference_as_percent_of_the_mean_size": 13.4, "mean_absolute_difference_in_changes_between_members_as_percent_of_their_mean_size": 1.3}}}, {"quantity": "the mean of the two charges' relaxation energies, in eV", "methods_and_checks": ["DFT, in supercells of 120 to 224 sites, with the screened hybrid HSE06, r²SCAN with 1/ε∞ of exact exchange (DD-r²SCAN), the middle-range hybrid HISS and plain r²SCAN. Each has its own band edges and its own curves, along the line between the two charges' minima. A small v is a vacancy. These missed their lab check: 20 in HSE06, mostly in GaN, were too large by 0.17 eV on average (53% of their mean), as an offset and not a factor, though changes within a host were good to 28%."], "members": [{"member": "(0/-1)", "note": "0 is never the stable charge. Its own record has further notes.", "HSE06": 2.25, "DD-r²SCAN": 2.46, "HISS": 2.46, "r²SCAN": 2.05}, {"member": "(-1/-2)", "note": "Its own record has further notes. r²SCAN's rests on an extended curve.", "HSE06": 1.14, "DD-r²SCAN": 1.2, "HISS": 1.2, "r²SCAN": 1.12}], "agreement": {"margin": 0.03, "all methods": {"on_each_member's_sign": {"disagree": 0}, "on_each_pair's_order": {"disagree": 0}}, "DD-r²SCAN against HSE06": {"on_each_member's_sign": {"disagree": 0}, "on_each_pair's_order": {"disagree": 0}, "mean_difference": 0.135, "mean_absolute_difference_as_percent_of_the_mean_size": 8.0, "mean_absolute_difference_in_changes_between_members_as_percent_of_their_mean_size": 13.5}, "HISS against HSE06": {"on_each_member's_sign": {"disagree": 0}, "on_each_pair's_order": {"disagree": 0}, "mean_difference": 0.135, "mean_absolute_difference_as_percent_of_the_mean_size": 8.0, "mean_absolute_difference_in_changes_between_members_as_percent_of_their_mean_size": 13.5}, "r²SCAN against HSE06": {"on_each_member's_sign": {"disagree": 0}, "on_each_pair's_order": {"disagree": 0}, "mean_difference": -0.11, "mean_absolute_difference_as_percent_of_the_mean_size": 6.5, "mean_absolute_difference_in_changes_between_members_as_percent_of_their_mean_size": 16.2}}}, {"quantity": "the classical barrier to capturing an electron, in eV, where the level is in the gap and the curves give one under 2.5", "methods_and_checks": ["DFT, in supercells of 120 to 224 sites, with the screened hybrid HSE06, r²SCAN with 1/ε∞ of exact exchange (DD-r²SCAN), the middle-range hybrid HISS and plain r²SCAN. Each has its own band edges and its own curves, along the line between the two charges' minima. A small v is a vacancy. These missed their lab check: half of 16 in HSE06 were 0.12 to 2.3 eV where the measured activation energy is under 0.09, so a high one doesn't show that the real capture is slow."], "members": [{"member": "(0/-1)", "note": "0 is never the stable charge. Its own record has further notes."}, {"member": "(-1/-2)", "note": "Its own record has further notes.", "DD-r²SCAN": 0.01, "HISS": 0.0}]}]}